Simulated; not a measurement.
{"formula": "Rb2Nb3O5Cl7", "space_group": "C2/c", "property": "electric field gradients and quadrupole couplings", "method": {"name": "r²SCAN", "program": "dft", "known_error": "In our tests on 74 crystals, 83 quadrupole couplings of various elements lay typically 10% from the measured ones, and within 25% four times in five, though small ones can be far off."}, "notes": ["The gradients are for atoms at rest. Vzz is the tensor's principal value of largest size. A coupling is the size of eQVzz/h, for the isotope's tabulated quadrupole moment Q (Stone, IAEA, INDC(NDS)-0833, 2021). A site's number counts its element's sites in the structure's order.", "The remaining notes are on the crystal's structure and ground state.", "The gap in r²SCAN is typically 20 to 30% too narrow, by our tests."], "caution": "Some of these results are doubtful; see the notes after them.", "values": {"sites": {"Rb": {"Vzz_1e21_V_per_m2": -2.0, "asymmetry": 0.99, "isotope": "87Rb", "quadrupole_coupling_size_MHz": 6.46, "highest_NQR_line_MHz": 3.72}, "Nb1": {"Vzz_1e21_V_per_m2": 13.4, "asymmetry": 0.13, "isotope": "93Nb", "quadrupole_coupling_size_MHz": 104, "highest_NQR_line_MHz": 17.2}, "Nb2": {"Vzz_1e21_V_per_m2": -14.5, "asymmetry": 0.81, "isotope": "93Nb", "quadrupole_coupling_size_MHz": 112, "highest_NQR_line_MHz": 17.7}, "O1": {"Vzz_1e21_V_per_m2": -4.66, "asymmetry": 0.18, "isotope": "17O", "quadrupole_coupling_size_MHz": 2.88, "highest_NQR_line_MHz": 0.86}, "O2": {"Vzz_1e21_V_per_m2": -2.07, "asymmetry": 0.5, "isotope": "17O", "quadrupole_coupling_size_MHz": 1.28, "highest_NQR_line_MHz": 0.368}, "O3": {"Vzz_1e21_V_per_m2": -2.93, "asymmetry": 0.09, "isotope": "17O", "quadrupole_coupling_size_MHz": 1.81, "highest_NQR_line_MHz": 0.543}, "Cl1": {"Vzz_1e21_V_per_m2": 6.63, "asymmetry": 0.12, "Vzz_axis": "along c", "isotope": "35Cl", "quadrupole_coupling_size_MHz": 13.1, "highest_NQR_line_MHz": 6.56}, "Cl2": {"Vzz_1e21_V_per_m2": 8.63, "asymmetry": 0.05, "Vzz_axis": "towards a neighbouring Nb", "isotope": "35Cl", "quadrupole_coupling_size_MHz": 17.0, "highest_NQR_line_MHz": 8.52}, "Cl3": {"Vzz_1e21_V_per_m2": 8.73, "asymmetry": 0.09, "Vzz_axis": "towards a neighbouring Nb", "isotope": "35Cl", "quadrupole_coupling_size_MHz": 17.2, "highest_NQR_line_MHz": 8.63}, "Cl4": {"Vzz_1e21_V_per_m2": 8.26, "asymmetry": 0.14, "Vzz_axis": "towards a neighbouring Nb", "isotope": "35Cl", "quadrupole_coupling_size_MHz": 16.3, "highest_NQR_line_MHz": 8.19}}}, "structure": {"cell": {"a": 17.06, "b": 8.87, "c": 11.129, "beta": 110.92}, "sites": [["Rb", "8f", 0.2005, 0.0429, 0.356], ["Nb", "4e", 0, 0.465, 0.25], ["Nb", "8f", 0.0025, 0.2122, 0.9749], ["O", "4a", 0, 0, 0], ["O", "8f", 0.0012, 0.2873, 0.1229], ["O", "8f", 0.0009, 0.3976, 0.875], ["Cl", "4e", 0, 0.909, 0.25], ["Cl", "8f", 0.1499, 0.21, 0.6219], ["Cl", "8f", 0.1497, 0.4336, 0.3315], ["Cl", "8f", 0.1536, 0.2112, 0.0442]], "relaxed_in": "r²SCAN", "starting_structure": "a calculated one from the Materials Project"}, "ground_state": {"method": "r²SCAN", "program": "dft", "energy_above_hull_meV_per_atom": 0, "magnetic_order": "none"}, "notes_on_the_results": {"notes": ["By Löwdin's projections, Cl2's p orbital along the axis of Vzz holds 1.73 electrons, and the two across it 1.89 each on average; Cl3's p orbital along the axis of Vzz holds 1.72 electrons, and the two across it 1.87 each on average; Cl4's p orbital along the axis of Vzz holds 1.73 electrons, and the two across it 1.88 each on average. These counts move charge from anions to cations, so they compare only between sites with like neighbours, and to about 0.03 electron. In our tests an imbalance of under 0.2 electron followed the gradient poorly.", "Where the asymmetry is near 1, Vzz's sign and axis say little."]}, "run_times": {"this_property": ["r²SCAN single point with electric field gradients (34 atoms, 60 k-points): 24 s on 16 vCPUs (AMD EPYC).", "r²SCAN single point (34 atoms, 60 k-points): 28 s on 16 vCPUs (AMD EPYC).", "Together these used 14 vCPU-minutes."]}}